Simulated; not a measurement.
{"formula": "Mn4SiAsP2", "space_group": "Pmm2", "property": "relaxed structure and formation energy", "method": {"name": "r²SCAN", "program": "dft", "known_error": "On magnetic metals in our tests, it missed measured formation enthalpies by 0.08 eV per atom and volumes by 2% on average. Its competing phases and elements may have used any of our builds. Put on one zero, their energies agreed within 0.13 meV per atom in nine of ten, but about one magnetic run in fifty ended in another state."}, "notes": ["A learned potential took the relaxation's first steps, and DFT finished it. No distortion of lower symmetry was looked for, except any that an order of spins or orbitals brings, so the crystal may be unstable against one.", "The hull is built from a list of measured and predicted phases of these elements, in the same method. Most of those were relaxed by a learned potential and then loosely by DFT, which in a few left the potential's cell as it was.", "In our tests the cohesive energies of 22 transition metals missed by 0.4 eV per atom on average, and a compound carries its elements' errors in proportion.", "The states at the Fermi level are averaged over about 0.1 eV.", "A label such as Mn1 counts that element's sites, in the structure's order.", "Our list of phases has no other structure of this formula, so none was compared.", "r²SCAN can give a metal moments that are too large, or that the real one lacks, and can choose the wrong order.", "r²SCAN's large moments on Mn made several metals' volumes over 5% too large in our tests."], "caution": "Some of these results are doubtful; see the notes after them.", "structure": {"cell": {"a": 3.524, "b": 5.614, "c": 5.999}, "sites": [["Mn", "2g", 0, 0.2471, 0], ["Mn", "2h", 0.5, 0.2462, 0.455], ["Si", "1a", 0, 0, 0.6431], ["As", "1d", 0.5, 0.5, 0.8063], ["P", "1b", 0, 0.5, 0.3233], ["P", "1c", 0.5, 0, 0.1361]], "relaxed_in": "r²SCAN", "before_relaxation": {"source": "a calculated one, made by putting other elements into a structure from the Materials Project or the Crystallography Open Database and relaxing it with the learned potential PET-OMat", "space_group": "Pm", "cell": {"a": 5.298, "b": 3.259, "c": 5.949, "beta": 90.13}, "sites": [["Mn", "1a", 0, 0, 0], ["Mn", "1a", 0.4883, 0, 0.1109], ["Mn", "1b", 0.0031, 0.5, 0.5854], ["Mn", "1b", 0.5073, 0.5, 0.4762], ["Si", "1a", 0.3094, 0, 0.7169], ["As", "1b", 0.678, 0.5, 0.8626], ["P", "1a", 0.8029, 0, 0.3691], ["P", "1b", 0.1918, 0.5, 0.2213]]}}, "values": {"formation_energy_eV_per_atom": -0.427, "energy_above_hull_meV_per_atom": 47, "cohesive_energy_eV_per_atom": 3.83, "band_gap_eV": 0.0, "states_at_fermi_level_per_eV_per_atom": 0.28, "unenhanced_sommerfeld_coefficient_mJ_per_K2_per_mol_of_atoms": 0.66, "density_g_per_cm3": 5.38, "volume_Å3_per_atom": 14.84, "magnetic_order": "antiferromagnetic", "kind_of_order_is_decided_in_this_method": true, "net_moment_μB_per_formula_unit": 0.0, "dimensions_of_bonding": 3, "is_polar": true, "nearest_neighbours_Å": {"Mn–P": 2.36, "Mn–Si": 2.51, "Mn–As": 2.54}, "neighbours": {"Mn1": "3 P (2 at 2.39 and 1 at 2.40 Å), 2 As at 2.54 Å, 1 Si at 2.55 Å and 2 Mn at 2.77 and 2.84 Å", "Mn2": "3 P (1 at 2.36 and 2 at 2.40 Å), 2 Si at 2.51 Å, 1 As at 2.54 Å and 2 Mn at 2.76 and 2.85 Å", "Si": "6 Mn (4 at 2.51 and 2 at 2.55 Å) [distorted trigonal prism]", "As": "6 Mn at 2.54 Å", "P1": "6 Mn at 2.40 Å", "P2": "6 Mn (2 at 2.36 and 4 at 2.39 Å)"}, "shortest_distances_of_other_pairs_Å": {"Si–Si": 3.52}, "lowest_mixture_of_other_formulas": [{"formula": "MnP", "space_group": "Pnma", "share_of_atoms": 0.5, "formation_energy_eV_per_atom": -0.558, "structure_is_from": "the Materials Project"}, {"formula": "MnAs", "space_group": "P6_3/mmc", "share_of_atoms": 0.25, "formation_energy_eV_per_atom": -0.446, "structure_is_from": "the Materials Project"}, {"formula": "MnSi", "space_group": "P2_13", "share_of_atoms": 0.25, "formation_energy_eV_per_atom": -0.332, "structure_is_from": "the Materials Project"}], "energy_above_that_mixture_meV_per_atom": 47}, "notes_on_the_results": {"notes": ["The crystal's relaxation moved far from the starting structure.", "The crystal's relaxation began in space group Pm with 8 atoms in the primitive cell, and ended within 0.03 Å of the higher symmetry of space group Pmm2.", "Through its 2 As and 3 P, Mn1 shares a face with 1 Mn, edges with 5 Mn, and corners with 12 Mn (Mn–As/P–Mn 94 to 140°). Through its 1 As and 3 P, Mn2 shares a face with 1 Mn, edges with 2 Mn, and corners with 13 Mn (Mn–P/As–Mn 72 to 142°). That count leaves out Si.", "The formation energy is relative to antiferromagnetic δ-Mn (lower in r²SCAN than its usual form), diamond Si, black As (not its usual form) and black P (measured enthalpies usually start from red P or else from white P, which lies higher).", "Against the structure on which the magnetic orders were first compared, the lowest one's relaxation strains the crystal by up to 2.9% and shifts atoms by up to 0.06 Å.", "It has no gap, as the valence and conduction bands overlap, by at least 0.64 eV."]}, "run_times": {"relaxation_and_ground_state": ["The learned potential PET-OMat, first guess at the structure, which DFT may not use (8 atoms): 9 s on 4 vCPUs (AMD EPYC).", "r²SCAN single point (8 atoms, 90 k-points, spin-polarised): 11 s on 4 vCPUs (Intel Xeon 6975P-C).", "r²SCAN relaxation (8 atoms, 400 k-points, spin-polarised, 17 steps): 8 s on one H100 GPU.", "r²SCAN relaxation, 2 runs (8 atoms, spin-polarised, 6 steps): 36 s (320 k-points) and 64 s (720 k-points) on 16 vCPUs.", "r²SCAN single point, 15 runs (8 atoms, spin-polarised, light settings): from 21 s (280 k-points) to 81 s (320 k-points) on 4 vCPUs (AMD EPYC), summing to 8.3 min.", "r²SCAN single point, 31 runs (spin-polarised): from 8 s (8 atoms, 320 k-points, light settings) to 22 s (8 atoms, 770 k-points) on 16 vCPUs, summing to 7.3 min.", "r²SCAN relaxation, 7 runs (spin-polarised): from 24 s (16 atoms, 160 k-points, 4 steps) to 59 s (16 atoms, 160 k-points, 8 steps) on 16 vCPUs, summing to 4.6 min.", "r²SCAN single point with band energies, 3 runs (16 atoms, 360 k-points, spin-polarised): from 37 s (bands at 9 k-points) to 4.3 min (bands at 260 k-points) on 16 vCPUs (AMD EPYC), summing to 5.6 min.", "Together these used 5.7 vCPU-hours and 8 s of an H100."]}}